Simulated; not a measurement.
{"property": "adsorption energy beyond DFT", "adsorbate": "TiCl4", "adsorbate_name": "titanium tetrachloride", "adsorbate_formula": "Cl4Ti", "surface": "bare rutile TiO₂(110)", "series": ["Adsorption of compounds of Ti on bare rutile TiO₂(110), changing the ligands", "Adsorption of the compounds MCl4 on bare rutile TiO₂(110), changing the central atom M", "Adsorption of TiCl4 on the bare (110) faces of rutile oxides, changing the metal", "Adsorption of TiCl4 on bare TiO₂ and SrTiO₃, changing the form and face", "Adsorption of TiCl4 on rutile TiO₂(110), changing how the surface is ended"], "definition": "The energy of the slab with one adsorbate, less those of the relaxed clean slab and the free adsorbate, so that a negative one means binding. It has no zero-point, thermal or spin–orbit term.", "slab": "The slab was cut from the bulk crystal, with 3 trilayers, of which the lowest is held. Its back has split water, which stands in for the crystal below. Its cell has 78 O, 12 H and 36 Ti, and one adsorbate on one side, which is 0.87 per nm².", "structures": "A value beyond DFT is from single points on r²SCAN+rVV10's lattice and structures, and not at its own minimum. The structure with the adsorbate is the lowest found in which it stays whole, from poses that learned potentials proposed. 2 of its Cl are each bonded to 1 Ti of the surface.", "methods": {"RPA": "Exact exchange and the RPA's correlation on PBEsol's orbitals, with PAW, cutoffs of 570 eV for the orbitals and 200 eV for the response, and the DFT code's own corrections for that cutoff and for the mesh. It takes the whole slab, without spin, in a cell 26 Å high, with the k-point (0.5, 0.5), and the free adsorbate in a box. rSE adds renormalised single excitations.", "the functionals": "Plane-wave PAW DFT, with a dipole correction and Gaussian smearing of 0.01 eV, extrapolated to none. r²SCAN+rVV10 relaxed the slabs at a cutoff of 570 eV with a shifted 2×2 mesh. rev-vdW-DF2, RPBE-D3, HSE06-D3 and ωB97M-V are self-consistent single points on those structures, at 510 eV (570 for ωB97M-V). D3 is the dftd3 library's, with zero damping for RPBE and Becke–Johnson damping for HSE06. The free adsorbate is in a box, at Γ. The DFT code's cutoffs are the middle of a smooth edge, and its single points have its search for lower electronic states. The slab's runs have no spin, and that with the adsorbate was tested for a magnetic state."}, "known_errors": {"beyond DFT": "This sort of face and adsorbate is unchecked against measurements. Against 13 measured energies of small molecules on bare TiO₂, RPA+rSE erred by 0.23 eV (29%) on average, nearly all by binding too strongly, which missed our marks; RPA erred by 0.06 eV (8%) on average, which met our marks; r²SCAN+rVV10 erred by 0.14 eV (18%) in the same cases. rSE can overshoot in bonds to a metal with an empty d shell. In 76 adsorptions on covalent faces, mostly weak ones (with a median of 0.4 eV), correcting a cluster to CCSD(T) moved RPA+rSE by 0.03 eV (6%) on average, and the RPA alone lay 0.09 eV (17%) from the result. In tests of convergence alone, a finer mesh or a higher response cutoff moved the RPA by 0.01 eV (1%) on average.", "the functionals": "Against 25 measured energies of small molecules on bare MgO, TiO₂ and ZnO, r²SCAN+rVV10 passed our check. It missed them by 0.12 eV on average (20% of their mean), always binding too strongly, and changes between like cases by 0.08 eV (23%). The other methods' errors in the energies were 9% in rev-vdW-DF2, 17% in RPBE-D3, 24% in HSE06-D3 and 19% in ωB97M-V. None of those adsorbates had Cl or Ti, so this case counts as unchecked. In 76 adsorptions of molecules on silicon and, less often, its oxide and nitride, mostly weak ones, the mean differences from our values corrected to CCSD(T) were 8% (0.05 eV) for r²SCAN+rVV10, 10% for rev-vdW-DF2, 12% for ωB97M-V, 15% for RPBE-D3 and 17% for HSE06-D3. In 70 random cases, two searches that were at least as thorough as this one differed by over 0.05 eV in five (by up to 1.2 eV, or about 50%), and in a sixth only one of them found a minimum with the molecule whole. So a lower structure is missed in a few per cent or more. In 25 cases, 1.3 to 2 times the area moved the energy by 0.02 eV on average (1%), and 0.19 at most. In 27 cases on nine crystalline faces, a slab half as thick again moved it by 0.01 eV on average (1%) and 0.08 at most, but on rutile TiO₂(110) the thickness moved it by up to 0.3 eV (12%)."}, "notes": ["Binding on this face swings with the number of layers. On the bare slab, split water is bound about 0.1 eV (8%) more strongly than the mean for six and seven layers, and NH₃ within 2% of it. The slab's highest filled level lies in its lower half, about 0.3 eV inside the upper half's gap.", "In r²SCAN+rVV10 the search also met a lower product of a reaction, so the whole adsorbate is at best metastable."], "adsorption_energy_eV": {"RPA+rSE": -0.9, "RPA": -0.64, "r²SCAN+rVV10": -0.77, "rev-vdW-DF2": -0.61, "RPBE-D3": -0.66, "HSE06-D3": -1.02, "ωB97M-V": -0.82}, "agreement": "All the methods agree on the sign.", "parts_of_RPA+rSE_eV": {"without_correlation": 0.57, "RPA_correlation": -1.21, "single_excitations": -0.26}, "structure": {"about": "In Å, from the slab's nearest atom, with z along the outward normal.", "cell_ang": [[10.972, 0.0, 0.0], [3.312, 10.46, 0.0], [0.0, 0.0, 31.0]], "adsorbate": ["Ti -1.54 -0.41 4.05", "Cl -2.80 1.30 4.39", "Cl 0.27 0.15 2.93", "Cl -2.59 -1.98 2.94", "Cl -0.93 -1.22 5.96"], "nearest_atoms_of_the_slab": ["Ti 0.00 0.00 0.00", "Ti -2.38 -1.75 0.00", "O -2.86 -3.62 0.26", "O 1.92 -0.11 0.26", "O 0.48 1.87 0.26", "O -4.31 -1.64 0.27", "O -4.29 0.86 1.40", "O -1.91 2.60 1.40", "O -0.47 -1.86 0.26", "O -1.91 0.11 0.29", "O -0.48 -4.35 1.41", "O 1.90 -2.61 1.41"]}, "run_times": ["the RPA on PBEsol's orbitals, in the DFT code, 2 runs (126 to 131 atoms): 66 to 78 s each on one H200.", "the RPA on PBEsol's orbitals, for the free adsorbate, in the DFT code (5 atoms): 21 s on one H200."]}